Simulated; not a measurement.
{"formula": "BaCeO3", "space_group": "Imma", "property": "phonon spectrum", "method": {"name": "harmonic phonons by finite displacements in r²SCAN", "program": "Our DFT code for the forces and phonopy 4.13 for the interpolation, with our own scripts for the force constants and sums", "known_error": "In our tests of r²SCAN, 11 of 136 crystals with a measured structure had an imaginary mode, and in 7 crystals whose lowest mode was at 20i to 73i cm⁻¹, VASP's lay within 9 cm⁻¹ of it."}, "notes": ["The force constants are from frozen waves at 5 distinct wavevectors, on a superlattice that is at least 12 Å across.", "The LO–TO splitting is from Born charges and ε∞ found by perturbation theory in our DFT code with r²SCAN.", "The zone's boundary is listed only where a wave doubles the cell.", "The dispersion's lines are in the reciprocal axes of the conventional cell, and run from Γ up to the wave that doubles the primitive cell. A point with * is interpolated, which is least sure for the lowest branches, and can make a real mode imaginary. At ζ = 0 the longitudinal modes have their shift for that direction.", "A negative frequency is an imaginary one.", "Wavevectors q are in the reciprocal axes of the conventional cell. After ≡ comes the shortest equivalent one.", "The remaining notes are on the crystal's structure and ground state.", "The gap in r²SCAN is typically 20 to 30% too narrow, by our tests."], "caution": "Some of these results are doubtful; see the notes after them.", "values": {"has_imaginary_modes": true, "most_imaginary_frequency_cm-1": -39, "most_imaginary_at": "q = (0, 0, 1) ≡ (0, 1, 0)", "highest_frequency_cm-1": 677, "optical_frequencies_at_gamma_cm-1": [61, 72, 79, 96, 109, 110, 111, 126, 158, 183, 184, 194, 195, 226, 227, 229, 241, 272, 290, 290, 320, 322, 335, 359, 372, 390, 677], "frequencies_at_zone_boundary_cm-1": {"q = (0, 0, 1) ≡ (0, 1, 0)": [-39, 58, 64, 85, 92, 96, 103, 104, 112, 114, 140, 164, 169, 199, 205, 209, 218, 228, 237, 254, 261, 299, 341, 347, 359, 367, 369, 383, 585, 656], "q = (0, 1/2, 1/2)": [42, 64, 66, 68, 81, 83, 91, 114, 129, 145, 147, 152, 164, 168, 195, 202, 224, 226, 250, 255, 257, 270, 340, 346, 354, 356, 361, 367, 635, 638], "q = (1/2, 1/2, 0)": [53, 53, 69, 69, 88, 88, 111, 111, 141, 141, 156, 156, 188, 188, 195, 195, 215, 215, 251, 251, 283, 283, 334, 334, 343, 343, 364, 364, 635, 635], "q = (1/2, 0, 1/2)": [60, 66, 73, 81, 82, 94, 98, 111, 116, 119, 156, 159, 173, 188, 204, 209, 221, 222, 236, 246, 261, 276, 327, 355, 361, 363, 372, 385, 604, 645]}, "dispersion_cm-1": {"(ζ, 0, 0)": {"ζ = 0": [0, 0, 0, 61, 72, 96, 105, 109, 110, 111, 126, 158, 183, 184, 195, 226, 227, 229, 241, 255, 272, 290, 291, 320, 322, 335, 359, 390, 590, 677], "ζ = 1/2*": [52, 61, 70, 76, 85, 95, 100, 111, 124, 131, 150, 171, 186, 195, 202, 204, 213, 216, 222, 258, 273, 296, 335, 337, 337, 345, 367, 370, 620, 644], "ζ = 1": [-39, 58, 64, 85, 92, 96, 103, 104, 112, 114, 140, 164, 169, 199, 205, 209, 218, 228, 237, 254, 261, 299, 341, 347, 359, 367, 369, 383, 585, 656]}, "(0, ζ, 0)": {"ζ = 0": [0, 0, 0, 61, 72, 79, 96, 109, 111, 119, 126, 158, 183, 194, 195, 213, 226, 227, 229, 272, 285, 290, 291, 320, 322, 335, 372, 390, 577, 677], "ζ = 1/2*": [-31, 51, 63, 77, 78, 88, 100, 106, 114, 119, 138, 165, 166, 197, 202, 207, 213, 228, 231, 255, 278, 312, 331, 332, 333, 338, 371, 388, 583, 668], "ζ = 11/12*": [-39, 58, 64, 85, 91, 95, 104, 104, 112, 116, 139, 163, 169, 199, 205, 209, 218, 228, 237, 254, 262, 299, 341, 346, 358, 366, 369, 383, 585, 657], "ζ = 1": [-39, 58, 64, 85, 92, 96, 103, 104, 112, 114, 140, 164, 169, 199, 205, 209, 218, 228, 237, 254, 261, 299, 341, 347, 359, 367, 369, 383, 585, 656]}, "(0, 0, ζ)": {"ζ = 0": [0, 0, 0, 61, 72, 79, 96, 109, 110, 111, 132, 158, 183, 184, 194, 207, 226, 229, 241, 255, 290, 291, 314, 320, 322, 335, 359, 372, 598, 677], "ζ = 1/2*": [39, 61, 62, 73, 77, 96, 103, 107, 116, 126, 150, 152, 165, 174, 188, 213, 218, 221, 236, 263, 264, 270, 339, 353, 355, 357, 357, 366, 623, 648], "ζ = 1": [-39, 58, 64, 85, 92, 96, 103, 104, 112, 114, 140, 164, 169, 199, 205, 209, 218, 228, 237, 254, 261, 299, 341, 347, 359, 367, 369, 383, 585, 656]}}, "density_of_states": {"bin_width_cm-1": 40, "percent_of_modes": [1, 13, 14, 11, 9, 15, 8, 3, 13, 7, 0, 0, 0, 0, 1, 4, 2], "percent_imaginary": 0.2}, "mean_frequency_cm-1": null, "zero_point_energy_meV_per_atom": null, "vibrational_entropy_J_per_K_mol_atoms": null, "isochoric_heat_capacity_J_per_K_mol_atoms": null}, "structure": {"cell": {"a": 6.221, "b": 8.777, "c": 6.284}, "sites": [["Ba", "4e", 0, 0.25, 0.4902], ["Ce", "4a", 0, 0, 0], ["O", "4e", 0, 0.25, 0.9162], ["O", "8g", 0.25, 0.0472, 0.25]], "relaxed_in": "r²SCAN", "starting_structure": "a calculated one from the Materials Project"}, "ground_state": {"method": "r²SCAN", "program": "our DFT code", "energy_above_hull_meV_per_atom": 0, "magnetic_order": "none"}, "notes_on_the_results": {"notes": ["There are imaginary modes at 1 of the 5 wavevectors that were calculated. The lowest calculated mode is 39i cm⁻¹ at the zone-boundary point q = (0, 0, 1) ≡ (0, 1, 0). It has 53% of its kinetic energy on Ba and 47% on O. O moves furthest. So the crystal would distort at 0 K, unless zero-point motion prevents it. Heat can make such a structure stable, which harmonic phonons can't show.", "The optical frequencies at Γ are without the shift of the longitudinal modes, which takes none above the highest.", "The sums over the modes don't count as values, since they need every mode to be real. With every imaginary mode, which is 0.2% of all, taken as a real one of the same size, the sums over the zone give a mean frequency of 227 cm⁻¹, a zero-point energy of 42.2 meV per atom, and at 298 K an entropy of 29.6 and a heat capacity of 22.0 J/(K·mol of atoms). The lowest gap in the spectrum runs from 390 to 577 cm⁻¹."]}, "run_times": {"this_property": ["Our DFT code, r²SCAN single point, 13 runs (10 atoms, 128 k-points): 20 to 36 s each on 4 vCPUs (AMD EPYC), summing to 5.8 min.", "Our DFT code, r²SCAN single point, 33 runs (20 atoms, 64 k-points): 13 to 24 s each on 16 vCPUs (AMD EPYC), summing to 8.4 min.", "Our DFT code, r²SCAN DFPT permittivity and Born charges with their ground state (10 atoms, 108 k-points, 288-point k-mesh for the field's response in a reduced basis, 768-point k-mesh for the sum of the electric susceptibility): 3.1 min on 16 vCPUs (AMD EPYC).", "phonopy, phonon spectrum and thermal properties from given force constants (10 atoms): 4 s on 4 vCPUs (AMD EPYC).", "phonopy, phonon density of states from given force constants (10 atoms): 3 s on 4 vCPUs (AMD EPYC).", "phonopy, phonon dispersion from given force constants (10 atoms): 2 s on 4 vCPUs (AMD EPYC).", "Together these used 3.5 vCPU-hours."]}}